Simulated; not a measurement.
{"formula": "Rb3Bi2ScSe6", "space_group": "C2/m", "property": "band gap", "method": {"name": "HSE06, without phonons or spin–orbit coupling, but for the values that name the coupling", "program": "dft", "known_error": "In our tests on 56 compounds of Tl, Pb or Bi, HSE06 without spin–orbit coupling missed the measured gap by 0.5 eV on average, and was usually too wide."}, "notes": ["The change that spin–orbit coupling makes to the gap is from HSE06 made self-consistent with it.", "In our tests on 16 gaps under 4 eV, HSE06 with the coupling was 0.2 eV narrower than measured on average, and it can be 1 eV narrower in an ionic crystal.", "Coordinates of k are in the reciprocal axes of the conventional cell."], "structure": {"cell": {"a": 7.29, "b": 12.615, "c": 8.235, "beta": 107.14}, "sites": [["Rb", "2a", 0, 0, 0], ["Rb", "4g", 0, 0.3268, 0], ["Bi", "4h", 0, 0.1659, 0.5], ["Sc", "2d", 0, 0.5, 0.5], ["Se", "4i", 0.2527, 0, 0.6997], ["Se", "8j", 0.2225, 0.343, 0.6969]], "relaxed_in": "r²SCAN+rVV10", "starting_structure": "a calculated one from the Alexandria database"}, "values": {"band_gap_eV": 2.24, "gap_type": "indirect", "valence_top_at": "zone-boundary point k = (0.5, 0.5, −0.5)", "conduction_bottom_at": "zone-boundary point k = (0, 0, 0.5)", "least_direct_gap_eV": 2.3, "least_direct_gap_at": "zone-boundary point k = (0, 0, 0.5)", "band_gap_with_spin_orbit_eV": 1.69, "least_direct_gap_with_spin_orbit_eV": 1.76}, "ground_state": {"method": "r²SCAN+rVV10", "program": "dft", "energy_above_hull_meV_per_atom": 3, "band_gap_eV": 1.97, "band_gap_with_spin_orbit_eV": 1.44, "magnetic_order": "none"}, "run_times": {"this_property": ["HSE06 single point with band energies, 2 runs (12 atoms): 9 s (18 k-points, bands at 1 k-point) and 16 s (30 k-points, bands at 6 k-points) on 16 vCPUs (AMD EPYC).", "HSE06+SOC single point with band energies (12 atoms, 18 k-points, bands at 1 k-point): 96 s on 32 vCPUs (Intel Xeon).", "Together these used 58 vCPU-minutes."]}}